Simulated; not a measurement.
{"film": "amorphous In–Zn oxide (In:Zn = 1:5)", "defect": "one H in an oxygen vacancy", "method": "Plane-wave PAW DFT in VASP 6.6.1, with the potentials In_d, Ga_d_GW, Zn, O and H, at 450 eV, in a periodic amorphous cell of about 72 metal atoms, made self-consistent at the one k-point (¼, ¼, ¼). Each run begins with a rough one in PBEsol, which in a charged cell gives a BRMIX warning, as it starts from neutral atoms. Every run is a single point at a structure that r²SCAN relaxed in our DFT code, in a cell that a learned potential had quenched. A defect's structure is a minimum from a search about one site. It needn't be the lowest there, nor its charge the stable one. The cell has one defect for about 100 O, and a uniform background cancels any charge. Its O are matched to the perfect film's by the least movement, which also names any vacant site, and a distance from the defect is from the nearest of that site and its H. r²SCAN and LAK are meta-GGAs, and HSE06 is a screened hybrid. A shift is a core electron's binding energy, as XPS sees it, less its element's mean in the perfect cell. An initial-state shift has no hole, and is that of the depth of r²SCAN's 1s level, for the metals too. A shift with the hole comes from the cost in total energy of taking an electron from one atom's O 1s, In 3d, Ga 2p or Zn 2p shell and out of the cell, while the valence electrons relax, without spin, and the atoms and the other core electrons are held. That cost less the 1s level's depth is set against its mean over eight O, or two atoms of that metal, drawn at random from the perfect cell, and the difference is added to the initial-state shift. A defect's cell is aligned with the perfect one on the levels of the half of the atoms that lie furthest from the defect. The atoms described are any hydroxyl's O, the nearest metal to any H on metal and, where electrons are trapped, the nearby metal or pair of metals whose spheres gain most s electrons in r²SCAN. Beside an H, those must also match the metals that hold the electrons in our DFT code. If that leaves no O or no metal, the most changed one is added, which is that within 4 Å whose 1s level the defect moves most, up or down. In, Ga and Zn count as bonded to O within 2.65, 2.35 and 2.5 Å, and to H within 2.45, 2.2 and 2.25, and H to O within 1.3.", "film's_making": "The film is modelled by 6 cubic, periodic and stoichiometric cells of 150 atoms, with no surface and no hydrogen of their own. A learned potential cooled each from a melt, at 30 K/ps from 1,900 to 700 K, at no pressure. Most compositions were cooled more slowly, but those like this one then tend to crystallise. 2 more of this film's cells were dropped for beginning to crystallise. r²SCAN relaxed the cells to zero pressure, though a cube keeps a shear stress of about 1 GPa, and aged them: it put a vacancy (neutral, and +2) or a proton at each O, or a hydride beside each metal atom, relaxed, undid that and relaxed again, and kept any form that was over 0.04 eV lower with no O–O or metal–metal bond. A wider search can still find lower ones. A sputtered or ALD film isn't made so, and its structure may differ.", "known_errors": "An initial-state shift can have the wrong sign beside a defect: in our first 450 or so defects, r²SCAN's hole added 0.4 to 1.0 eV at a hydroxyl, and took 0.3 to 1.0 eV from a metal with trapped electrons, 0.2 ± 0.1 from a hydride's metal and 0.1 ± 0.2 from an O beside a vacancy. Beside a charged defect that was alone, with no free carriers, the shifts would be roughly 0.2 eV higher for each positive charge and lower for each negative one, which can be 100% of them, and that isn't added. The few drawn atoms leave the zero of the shifts with a hole unsure by about 0.04 eV, or 8% of a shift of 0.5 eV. In five defects' cells, a cutoff of 600 eV or four k-points moved r²SCAN's shifts by at most 0.01 eV, or 2% of their mean size. Between gases, such shifts were within about 5% of those of PySCF with all electrons, though each metal had only two or three gases. No larger cell was tried, and no second code has repeated a film.", "lab_check": "Against hydroxyls' measured O 1s shifts in eight crystalline hydroxides and oxyhydroxides, r²SCAN's were 14% (0.16 eV) off on average, mostly too small, which passes our bar of 25%. LAK's and HSE06's were 12% off. In amorphous InGaZnO₄, ZnGa₂O₄ and ZnAl₂O₄, seven separations of O 1s from a metal's line, less the same in that metal's own oxide, were 92% (0.23 eV) off in r²SCAN, which misses that bar, though the sources themselves scatter by 0.1 to 0.3 eV. The shifts of metal–metal bonds in GaSe and InSe had the right sign and were 33% too small, but are too few for a test. No shift at a vacancy or a hydride was checked.", "series": "XPS shifts: single H atoms in oxygen vacancies in amorphous In–Zn oxide (In:Zn = 1:5)", "cell": {"name": "cell 2, site 79", "atoms_with_no_defect": "In12 Zn60 O78", "side_Å": 12.24, "film's_density_g/cm³": 5.92}, "charge": "−1", "hydrogen_is": "H on metal", "metals_about_the_vacant_site_in_the_perfect_film": "InZn4", "atoms_within_4_Å_of_the_defect_or_described_below,_by_their_numbers_in_this_cell,_xyz_in_Å": "the vacant site: -0.15 -0.85 2.17; H 149: 0.00 0.00 0.00; Zn 63: -0.67 -1.86 3.11; Zn 38: -1.40 -0.28 0.73; Zn 13: 1.40 -0.49 1.65; Zn 53: 0.38 -1.04 -1.40; O 120: -1.33 1.81 0.47; O 94: 2.00 -1.14 -0.08; Zn 59: 0.25 -2.76 0.86; In 2: 0.58 0.28 4.18; O 89: -0.64 0.33 -2.51; Zn 54: -1.12 1.85 -1.52; O 127: 1.43 1.36 2.51; O 80: -0.66 -2.58 -0.80; Zn 70: 0.34 2.48 1.29; O 141: -0.82 -3.64 2.28; O 116: -2.41 -1.42 3.94; O 109: 0.31 -1.69 4.94; O 84: -2.88 -1.46 0.77; Zn 36: 3.01 0.15 -1.28; Zn 42: -2.83 0.47 3.60; O 102: 3.18 -0.77 2.54; O 135: -1.21 1.32 4.55; O 143: 1.79 -0.83 -2.78; O 125: 1.94 -3.61 1.16; O 97: 2.26 1.89 -2.23; Zn 27: -2.69 -3.48 1.64; Zn 60: 3.06 -2.65 2.57; Zn 62: 1.08 0.80 -3.46; O 136: 1.73 3.49 0.37", "about_this_form": ["A wider search in r²SCAN has since found a lower form at this site and charge.", "In r²SCAN this form's highest filled level lies over the conduction edge or within 0.3 eV of it, so in a larger cell the band may take its electrons.", "Its H is bonded as at charge +1, and metals nearby trap the two further electrons. Except in Ga-rich films with no In, such forms nearly always lie over their site's form at +1 in HSE06, even with the Fermi level at the conduction edge."], "atoms": [{"line": "O 1s of atom 120", "is": "the most changed O within 4 Å", "neighbours_(and_how_many_O_each_metal_has)": "Zn at 1.98 Å (4 O), Zn at 2.00 Å (4 O), Zn at 2.11 Å (2 O), In at 2.11 Å (5 O); H at 2.30 Å", "from_the_defect_Å": 2.3, "in_the_perfect_film": "Zn at 1.95 Å (3 O), Zn at 1.99 Å (4 O), Zn at 2.02 Å (4 O), In at 2.22 Å (5 O)", "moved_from_there_Å": 0.24, "initial-state_shift_in_r²SCAN_eV": 0.3, "of_which_the_change_from_the_perfect_film_eV": -0.49, "shift_with_the_hole_eV": {"r²SCAN": 0.2, "LAK": 0.2, "HSE06": 0.22}}, {"line": "Zn 2p of atom 38", "is": "a metal with a share of the trapped electrons", "neighbours": "O at 1.90 and 2.11 Å; H at 1.60 Å; nearest metal Zn at 2.88 Å", "from_the_defect_Å": 1.6, "in_the_perfect_film": "O at 1.91, 1.95 and 1.97 Å; nearest metal Zn at 2.94 Å", "moved_from_there_Å": 0.38, "s_electrons_gained_in_r²SCAN": 0.05, "initial-state_shift_in_r²SCAN_eV": 1.5, "of_which_the_change_from_the_perfect_film_eV": 0.47, "shift_with_the_hole_eV": {"r²SCAN": 0.74, "LAK": 0.71, "HSE06": 0.75}}, {"line": "Zn 2p of atom 63", "is": "a metal with a share of the trapped electrons", "neighbours": "O at 1.97, 1.98 and 2.09 Å; nearest metal Zn at 2.59 Å", "from_the_defect_Å": 1.48, "in_the_perfect_film": "O at 1.91, 1.92, 1.99 and 2.12 Å; nearest metal Zn at 2.68 Å", "moved_from_there_Å": 0.65, "s_electrons_gained_in_r²SCAN": 0.05, "initial-state_shift_in_r²SCAN_eV": 1.02, "of_which_the_change_from_the_perfect_film_eV": 0.76, "shift_with_the_hole_eV": {"r²SCAN": 0.23, "LAK": 0.17, "HSE06": 0.21}}], "other_atoms_within_4_Å": {"columns": "the atom (and its neighbours), its distance from the defect in Å, its initial-state shift in r²SCAN, and the change in that from the perfect film, in eV", "rows": ["Zn 13 (3 O and 1 H, was 4 O) 1.67 0.79 0.55", "Zn 53 (4 O and 1 H, was 4 O) 1.79 -0.18 0.11", "O 94 (InZn3) 2.31 -0.50 -0.22", "Zn 59 (3 O, was 4 O) 2.35 0.66 0.62", "In 2 (4 O, was 5 O) 2.42 0.42 0.05", "O 89 (Zn4) 2.61 -0.36 -0.19", "Zn 54 (4 O) 2.64 -0.02 -0.06", "O 127 (InZn3) 2.74 0.08 -0.12", "O 80 (Zn4) 2.78 -0.23 -0.05", "Zn 70 (4 O) 2.82 -0.12 -0.14", "O 141 (Zn4) 2.88 0.16 -0.09", "O 116 (Zn4) 2.93 -0.09 0.06", "O 109 (InZn3) 2.94 0.03 -0.27", "O 84 (Zn4) 3.13 0.16 0.06", "Zn 36 (5 O) 3.28 -0.19 0.00", "Zn 42 (4 O) 3.31 0.28 -0.05", "O 102 (Zn4) 3.35 -0.28 -0.13", "O 135 (InZn3) 3.39 0.53 -0.05", "O 143 (Zn5) 3.41 -0.77 0.00", "O 125 (InZn3) 3.61 -0.14 -0.13", "O 97 (Zn4) 3.70 -0.10 -0.09", "Zn 27 (4 O) 3.70 0.10 0.02", "Zn 60 (4 O) 3.70 0.07 0.02", "Zn 62 (4 O) 3.71 -0.31 -0.05", "O 136 (Zn4) 3.91 -0.25 -0.06"]}, "initial-state_shifts_in_r²SCAN_of_the_cell's_77_O": {"mean_change_from_the_perfect_film_of_the_15_within_4_Å_eV": -0.12, "greatest_eV": {"here": 0.54, "at_the_same_sites_in_the_perfect_film": 0.79}, "number_over_+0.8_eV": {"here": 0, "at_the_same_sites_in_the_perfect_film": 0}}, "rough_addition_to_the_shifts_beside_the_defect_if_it_were_alone,_with_no_background_or_free_carriers,_as_a_point_charge_in_the_film's_calculated_static_permittivity_eV": -0.23, "mean_seconds_for_one_hole_on_16_vCPUs,_with_the_last_two_starting_from_r²SCAN's_orbitals": {"the start in PBEsol": 166, "r²SCAN": 311, "LAK": 345, "HSE06": 2158}, "run_times": ["r²SCAN ground state, with core levels and field gradients, in VASP, 2 runs (150 atoms): 395 to 463 s each on 16 vCPUs (Intel Xeon).", "single points with a core hole in r²SCAN, then LAK, then HSE06, in VASP, 3 runs (150 atoms): 2,043 to 4,147 s each on 16 vCPUs (AMD EPYC, Intel Xeon).", "LAK ground state, with core levels and field gradients, in VASP (150 atoms): 637 s on 16 vCPUs (AMD EPYC).", "HSE06 ground state, with core levels and field gradients, in VASP (150 atoms): 1,747 s on 16 vCPUs (Intel Xeon)."]}